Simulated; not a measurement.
{"formula": "Cu2Te2O5Br2", "space_group": "P-4", "property": "lattice thermal conductivity", "of": {"temperature_K": 600}, "method": {"name": "the phonons' Boltzmann equation with three-phonon, four-phonon and isotope scattering but none by spins, and wave-like tunnelling between branches, on forces from r²SCAN", "program": "The DFT code, phono3py 4.13 and FourPhonon 1.3, with our own scripts for the force constants", "known_error": "In our test of r²SCAN near 300 K on 7 crystals with such strongly damped phonons, it was typically a factor of 1.4 from the measured value, and mostly too low. None of those was a metal or a magnet, or held hydrogen."}, "notes": ["The conductivity is a mean over directions, for the perfect lattice as it is at 0 K, whether or not that survives to this temperature.", "The force constants were fitted to the forces in 36 randomly displaced supercells, with Born charges found by perturbation theory with PBEsol+U, on the crystal as relaxed in that, with a U of 7 eV on Cu.", "The strongest bonds set the cubic forces' share, which says little of a loosely held atom.", "The carriers' medians are weighted by the heat that each mode carries, and that of the free path needn't be the product of the other two. These medians follow whichever modes still carry the heat, so more scattering can raise them.", "Branches are counted from the lowest at each wavevector.", "The phonons' mesh has 343 wavevectors, and a listed mode's share of the heat is that of all its equivalent wavevectors together. The modes nearest Γ also stand for the longer waves that the mesh misses, so their shares, and those of the lowest frequencies, depend on the mesh. The four-phonon rates are sampled at random, so the lifetime and share of a mode that is scattered mostly that way can be far off.", "Tunnelling between branches is in the conductivity, and is left out of the shares of the heat and of the medians.", "The heat capacity and the diffusivity too are the vibrations' alone.", "Wavevectors q are in the reciprocal axes of the conventional cell.", "The values leave out spin–orbit coupling.", "The remaining notes are on the crystal's structure and ground state.", "r²SCAN can choose the wrong magnetic order, or give one to a crystal that really has none."], "caution": "Some of these results are doubtful; see the notes after them.", "values": {"conductivity_W_per_m_K": 0.61, "conductivity_by_axis_W_per_m_K": {"a": 0.53, "b": 0.53, "c": 0.75}, "isotopically_pure_conductivity_W_per_m_K": 0.61, "conductivity_in_100_nm_grains_W_per_m_K": 0.57, "conductivity_by_axis_within_one_100_nm_grain_W_per_m_K": {"a": 0.49, "b": 0.49, "c": 0.73}, "frequency_below_which_heat_is_carried_in_100_nm_grains_cm-1": {"50%": 29, "90%": 238}, "percent_of_heat_by_the_lowest_three_branches_in_100_nm_grains": 65, "lattice_thermal_diffusivity_mm2_per_s": 0.28, "isochoric_heat_capacity_MJ_per_m3_K": 2.17, "heat_carriers": {"median_free_path_nm": 6.3, "median_speed_km_per_s": 1.6, "median_lifetime_ps": 3.9, "percent_of_heat_capacity_that_carries_half_the_heat": 0.51}, "frequency_below_which_heat_is_carried_cm-1": {"50%": 27, "90%": 212}, "percent_of_heat_by_frequency_cm-1": {"0 to 50": 72, "50 to 100": 11, "100 to 150": 4, "150 to 200": 2, "200 to 250": 2, "250 to 300": 1, "300 to 350": 2, "350 to 400": 0, "400 to 450": 1, "over 450": 5}, "percent_of_heat_by_branch": {"1": 28, "2": 25, "3": 16, "4": 2, "5": 1, "6": 1, "7 to 66": 26}, "modes_that_carry_the_most_heat": [{"branch": 3, "at": "q = (1/7, 0, 0)", "equivalent_wavevectors": 4, "frequency_cm-1": 18, "speed_km_per_s": 2.9, "lifetime_ps": 12, "percent_of_heat": 7.3}, {"branch": 1, "at": "q = (1/7, 0, 0)", "equivalent_wavevectors": 4, "frequency_cm-1": 9, "speed_km_per_s": 1.8, "lifetime_ps": 27, "percent_of_heat": 5.9}, {"branch": 2, "at": "q = (1/7, 0, 0)", "equivalent_wavevectors": 4, "frequency_cm-1": 11, "speed_km_per_s": 1.8, "lifetime_ps": 20, "percent_of_heat": 4.3}, {"branch": 2, "at": "q = (1/7, 0, 1/7)", "equivalent_wavevectors": 8, "frequency_cm-1": 19, "speed_km_per_s": 1.9, "lifetime_ps": 8.1, "percent_of_heat": 4.2}, {"branch": 1, "at": "q = (1/7, 0, 1/7)", "equivalent_wavevectors": 8, "frequency_cm-1": 16, "speed_km_per_s": 1.8, "lifetime_ps": 8.5, "percent_of_heat": 3.9}, {"branch": 1, "at": "q = (1/7, 1/7, 0)", "equivalent_wavevectors": 4, "frequency_cm-1": 15, "speed_km_per_s": 1.8, "lifetime_ps": 15, "percent_of_heat": 3.2}, {"branch": 3, "at": "q = (1/7, 1/7, 0)", "equivalent_wavevectors": 4, "frequency_cm-1": 24, "speed_km_per_s": 2.6, "lifetime_ps": 6.7, "percent_of_heat": 2.9}, {"branch": 1, "at": "q = (1/7, 1/7, 1/7)", "equivalent_wavevectors": 8, "frequency_cm-1": 19, "speed_km_per_s": 1.6, "lifetime_ps": 8.7, "percent_of_heat": 2.9}], "heat_capacity_weighted_anharmonic_linewidth_percent_of_frequency": 7.4, "cubic_forces_at_classical_thermal_displacements_percent_of_harmonic": 25, "four_phonon_percent_of_heat_carrying_phonons_scattering": 19, "tunnelling_percent_of_conductivity": 53}, "structure": {"cell": {"a": 7.913, "c": 6.365}, "sites": [["Cu", "4h", 0.0329, 0.2205, 0.1522], ["Te", "4h", 0.1352, 0.3181, 0.6345], ["Br", "4h", 0.2613, 0.4145, 0.1806], ["O", "2g", 0, 0.5, 0.7517], ["O", "4h", 0.0334, 0.7456, 0.441], ["O", "4h", 0.065, 0.1688, 0.8557]], "relaxed_in": "r²SCAN", "starting_structure": "a measured one from the Crystallography Open Database"}, "ground_state": {"method": "r²SCAN", "program": "dft", "energy_above_hull_meV_per_atom": 0, "magnetic_order": "antiferromagnetic"}, "notes_on_the_results": {"notes": ["The forces are those of the antiferromagnetic state that was calculated, at 0 K. Its spins then have less symmetry than the crystal, so the fit averages the force constants over their domains, and misses the harmonic forces by 0.3%. Heat that the spins carry is left out, and so is their scattering of phonons. That scattering would lower the lattice's part, above all where the spins are disordered. In our test at 300 K, MnF₂, MnO and MnTe, and NiO and Fe₂O₃ with a U, came out at 0.7 to 1.4 times their measured conductivities, but Cr₂O₃ at 3.4 times.", "The conductivity would be 14% higher without four-phonon scattering, and unchanged in the relaxation-time approximation.", "Our own correction for the longest sound waves, which phono3py's mesh samples poorly, gives 8% of the conductivity.", "The grains' walls are taken to scatter every phonon. The conductivity in grains includes 0.32 W/(m K) of tunnelling, which was calculated again with the walls' scattering added to the modes' widths. The values by axis within one grain include tunnelling.", "Tunnelling isn't calculated again for the mean values without four-phonon scattering and with one isotope of each element, but is held at 0.32 W/(m K).", "By the fitted force constants, the lowest optical mode at Γ is 40 cm⁻¹, moving the atoms mostly perpendicular to c, with 85% of its kinetic energy on Br; and the lowest mode of the waves that double the cell, at X, is 24 cm⁻¹, moving the atoms mostly perpendicular to c, with 31% of its kinetic energy on Br, 30% on Te, 26% on Cu and 13% on O. Under 40 cm⁻¹ the fit can be off by tens of cm⁻¹, and can hide a weak instability. A mode can be low because its atoms are heavy, so these shares needn't show which atom is held most loosely.", "At 600 K its phonons are strongly damped. Heat then also shifts their frequencies, which is left out, and can change the value by a third or more.", "A separate calculation of its harmonic spectrum, by frozen waves, found no imaginary mode at its own wavevectors.", "The remaining notes are on the crystal's structure and ground state.", "Without a U, the gap in r²SCAN of a compound with moments on an open d shell can be several times too narrow."]}, "run_times": {"this_property": ["Drawing of randomly displaced supercells: 2 s on 4 vCPUs (AMD EPYC).", "r²SCAN single point, 40 runs (spin-polarised): from 55 s (132 atoms, 4 k-points) to 5.3 min (220 atoms, 2×2×2 k-mesh) on 16 vCPUs (AMD EPYC), summing to 71 min.", "PBEsol+U single point, 3 runs (44 atoms, spin-polarised): from 27 s (18 k-points) to 59 s (60 k-points) on 16 vCPUs (AMD EPYC), summing to 1.9 min.", "PBEsol+U search for the lowest filling of the orbitals (44 atoms, 4 k-points, spin-polarised, light settings): 1.8 min on 4 vCPUs (AMD EPYC).", "PBEsol+U relaxation (44 atoms, 18 k-points, spin-polarised, 8 steps): 52 s on 16 vCPUs (AMD EPYC).", "PBEsol+U single point with band energies, 2 runs (44 atoms, 60 k-points, spin-polarised): 63 s (bands at 15 k-points) and 77 s (bands at 30 k-points) on 16 vCPUs (AMD EPYC).", "PBEsol+U DFPT permittivity and Born charges with their ground state (44 atoms, 36 k-points, further k-points of its own for the field's response, spin-polarised): 3.5 min on 16 vCPUs (AMD EPYC).", "phono3py and FourPhonon, phonon Boltzmann transport with three-phonon scattering and randomly sampled four-phonon processes, after a fit of force constants to given forces (22 atoms, 343 three-phonon q-points): 9.1 min on 16 vCPUs (AMD EPYC).", "Together these used 24 vCPU-hours."]}}